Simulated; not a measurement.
{"formula": "Sr3Ga2O6", "space_group": "I4/mmm", "property": "point defect", "of": {"defect": "Ga vacancy"}, "method": {"name": "r²SCAN supercell at one k-point, searched from several starting structures in PBEsol, corrected for its size, and set against HSE06's band edges", "program": "VASP 6.6.1, with our DFT code for the band edges and the permittivity, and pydefect 0.10.1 for the correction", "known_error": "This sort of defect wasn't checked systematically, but donors' levels deeper than 0.1 eV were 0.4 eV from measured ones on average, and anion vacancies' 0.6 eV; formation energies were 0.5 eV off for Schottky and Frenkel pairs, nearly all in halides, and a like calculation of neutral oxygen vacancies was 0.8 eV off."}, "notes": ["Charges from +3 to −3 were calculated, in a supercell of 99 atoms whose images lie 11.6 Å apart. There, at one mean-value k-point, away from Γ, VASP relaxed 38 defect structures with PBEsol, and then, with r²SCAN, the best at each charge that the defect held. A relaxation stops, often at its first step in the second functional, once it is predicted to gain under 4 meV more in the first or 8 meV in the second, and that gain is counted. One that runs out of steps may have up to 50 meV left. The size correction (after Kumagai and Oba) uses a static permittivity of 11.2 to 17.3 by axis.", "At a charge of −1 or above, the vacancy's holes can bond the anions around it in many ways. So further starting structures brought those anions together, or moved one towards the empty site. The most promising new structures, if any, were also relaxed in r²SCAN, and count where it finds them clearly lower. A still lower one isn't ruled out.", "Only the nearest neighbours are listed, so longer bonds may be left out.", "The remaining notes are on the crystal's structure and ground state.", "The gap in r²SCAN is typically 20 to 30% too narrow, by our tests."], "caution": "Some of these results are doubtful; see the notes after them.", "structure": {"cell": {"a": 3.851, "c": 20.169}, "sites": [["Sr", "2a", 0, 0, 0], ["Sr", "4e", 0, 0, 0.1816], ["Ga", "4e", 0, 0, 0.3962], ["O", "4e", 0, 0, 0.3037], ["O", "8g", 0, 0.5, 0.0845]], "relaxed_in": "r²SCAN", "starting_structure": "a calculated one from the Open Quantum Materials Database"}, "values": {"stable_charges": null, "transition_levels": null, "formation_energy_with_fermi_level_at_valence_band_top_eV": null, "formation_energy_with_fermi_level_in_mid_gap_eV": null}, "ground_state": {"method": "r²SCAN", "program": "our DFT code", "energy_above_hull_meV_per_atom": 16, "magnetic_order": "none"}, "notes_on_the_results": {"notes": ["The band edges are HSE06's, by our DFT code, 2.8 eV apart. Aligned by the mean electrostatic potential, HSE06's valence-band top lies 0.83 eV below r²SCAN's, and its conduction-band bottom 0.26 eV above r²SCAN's, whose gap is 1.75 eV with the supercell's settings. Unless it is said below, a deep level stays put while those edges move, so its depth changes by that edge's shift.", "The defect's levels aren't settled, since at a charge of +1 a run didn't finish or didn't settle.", "The study goes on without counting those runs of the defect, so none of the numbers below is settled. That leaves no calculated state at a charge of +1, though one there may be stable. It may lie far lower, so any formation energy below may be far too high, and any charge beyond those that were calculated is a guess. As the Fermi level rises through the gap, the defect's charge goes from +3 to +2, then 0, then −1, then −2, then −3. (+3/+2) lies 0.34 eV above the valence-band top and 2.51 eV below the conduction-band bottom. (+2/0) isn't settled: at a charge of +1, a state that holds its electron may be missing. Whatever that state's energy, the charges +2 and 0 cross 0.47 eV above the valence-band top and 2.38 eV below the conduction-band bottom. The charge of 0 may not be stable at all, since the state at a charge of +1 may lie lower. (0/−1) lies 0.98 eV above the valence-band top and 1.87 eV below the conduction-band bottom. (−1/−2) isn't settled: it comes out 1.07 eV above the valence-band top and 1.78 eV below the conduction-band bottom, but would move towards the trapped hole's level by as much as that one is too deep. The crossing (−1/−3) doesn't depend on that, and lies 1.28 eV above the valence-band top. (−2/−3) lies 1.48 eV above the valence-band top and 1.37 eV below the conduction-band bottom: its hole traps itself on a single O (one with 5 Sr neighbours). That comes from the closed shell's own orbital, counted from the band edge, which avoids the self-interaction that spreads such a carrier. This level moves with that edge, so HSE06's shift is no part of its depth.", "At a charge of −3, its 5 nearest O (at first 1.87 to 1.96 Å away) move about 0.2 Å outwards. At a charge of −1, one O atom nearby moves 2.7 Å, into the empty site, and then has 1 O at 1.45 Å. At a charge of 0, with one unpaired electron and 82% of the atoms' spin on two O, its 5 nearest O (at first 1.87 to 1.96 Å away) move by up to 0.2 Å outwards and 0.6 Å inwards, and two O have formed a bond of 1.36 Å. At a charge of +2, with one unpaired electron and 75% of the atoms' spin on two O, one O atom nearby moves 1.6 Å, and then has 1 O at 1.42 Å, while one other O atom moves 1.3 Å, and 4 atoms have between them formed 2 O–O bonds of 1.43 Å. At a charge of +3, one O atom nearby moves 1.6 Å towards the site, and then has 2 O at 1.39 to 1.59 Å, while one other O atom moves 1.1 Å towards the site, and 4 atoms have between them formed 2 O–O bonds of 1.40 Å. At a charge of −2 the defect has the trapped hole. 85% of its orbital is on one O, with 7% on one Sr nearby. The O's 5 bonds to Sr, of 2.34 to 2.56 Å, lengthen by between 0.07 and 0.13 Å.", "Formation energy, not settled: 2.69 eV with the Fermi level in mid-gap (2.20 eV at the valence-band top and −1.53 eV at the conduction-band bottom), under the conditions of growth that favour the defect most, with a chemical potential, counted from the element at 0 K, of −4.08 eV for Ga, in equilibrium with O₂ gas at 1000 K and 1 bar, solid Sr₄Ga₂O₇ (structure by analogy) and solid Sr₂Ga₂O₅ from the Materials Project. Under the conditions that favour it least, it costs 4.02 eV more. Where the energy is below zero, the defect would form until it had moved the Fermi level. These energies put the crystal 16 meV per atom above its competing phases of other formulas, which is within the functional's error, so it is taken as level with them, which narrows the chemical potentials' range or fixes them.", "At a charge of −2 the defect can capture an electron from the conduction-band bottom, which frees 1.37 eV. Its luminescence isn't settled, since its levels aren't, so these numbers are only for information. The atoms then move, by 2.7 amu^½ Å in mass-weighted distance, and give 0.87 eV to phonons, so the emission peaks at 0.50 eV. Of that relaxation, 0.32 eV is the correction for the cell's size, mostly for the ions' polarisation beyond it. The motion and its forces are only those within the cell. By the forces that set off that motion, the phonons' mean energy is 37 meV, and so the Huang–Rhys factor is 23. That makes the band 0.42 eV wide at half its height in the cold, and 0.54 eV at 300 K. The two states' parabolas cross 0.07 eV up, which is the classical barrier to capture without light. Any error in HSE06's gap passes into these energies."]}, "run_times": {"this_property": ["Our DFT code, r²SCAN single point (11 atoms, 72 k-points): 7 s on 4 vCPUs (AMD EPYC).", "Our DFT code, HSE06 single point with band energies (11 atoms, 72 k-points, bands at 1 k-point): 27 s on 16 vCPUs (AMD EPYC).", "Our DFT code, r²SCAN single point with band energies (11 atoms, 144 k-points, bands at 4 k-points): 6 s on 4 vCPUs (AMD EPYC).", "Our DFT code, r²SCAN DFPT Γ-point phonons, permittivity and Born charges with their ground state (11 atoms, 100 k-points, further k-points of its own for the field's response): 22 s on 16 vCPUs (AMD EPYC).", "pydefect, finite-size charge corrections, 46 runs: 2 to 4 s each on 4 vCPUs, summing to 2.2 min.", "Its runs, timed or not, include those on the perfect crystal, and any on an element, but not those behind its hull of competing phases."]}}